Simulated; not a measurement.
{"material": "amorphous Mg₀.₈Ba₀.₂O₁ on monolayer WS₂", "family": "amorphous insulators on monolayer channels", "design": {"channel": "WS2", "host": "Mg", "guest": "Ba", "share": 0.2, "nitrogen": 0}, "what": "one periodic stack of amorphous Mg₀.₈Ba₀.₂O₁ and monolayer WS₂, with two interfaces", "formula": "Ba13Mg52W12H8O69S24", "method": "A stack is periodic, with one perfect trigonal prismatic sheet of 12 formula units between the two faces of a film of the insulator. The film was melted and quenched alone by the learned potential PET-MAD, with every mass set to 25 u, and four hydrogens on each face, which extra anions balance (two H₂O in an oxide). Restraints kept it within 21 Å, the anions apart, and each hydrogen on an anion near its face. That potential, with D3's dispersion, laid the sheet on the film and set the stack's height. Then r²SCAN+rVV10 relaxed its atoms for up to about eight steps at Γ, and r²SCAN at one other k-point lined up the sheet and the film's middle by the potentials at their atoms. The insulator's edges are medians over 6 cells of the glass alone, which PET-MAD quenched and r²SCAN relaxed. They are from PBE0 with 1/ε∞ of exact exchange, in one snapshot of PET-MAD's zero-point and 300 K vibrations. The sheet is cut from the 2H crystal, as r²SCAN+rVV10 relaxes that. Its edges are the free sheet's in HSE06, each moved as spin–orbit coupling moves r²SCAN's. The code is our DFT code, but for the crystal, the spin–orbit shifts and the glass's ε∞, which are VASP's.", "check_against_measurements": {"summary": "This method failed its check, against 20 barriers for holes by photoemission on MoS₂ and WS₂ of one or more layers. A change of insulator was 1.31 eV off (root mean square), where 0.5 was allowed and predicting no change gives 1.28. The values were 1.0 eV off, and the worst, one each of TiO₂ and ZnO, 2.5 eV. Three changes of channel on silica were 0.95 eV off, against 0.57. Six conduction edges by internal photoemission were from 0.4 eV too low to 1.4 eV too high. These figures are from before hydrogen was tethered to the anions in the melt. The channel's gap, which the barrier for electrons subtracts, is unchecked, as are the density, the permittivity and the bonds.", "properties": {}}, "caveats": ["The barriers rest on the dipoles of the film's faces, which the potential and the assumed amount of hydrogen set, and the standard errors leave that out. The potential feels no long-range field, and nothing keeps a film unpolarised. So a stack's barriers are for the film's middle, between faces whose own can differ by 2 eV. An insulator that is grown on a sheet may meet it quite differently, and its screening of the sheet's gap isn't included.", "A stack has a gap if r²SCAN gives it over 0.3 eV at its one k-point. The others are averaged in, and the mean is unsound if they are the majority.", "By our own rule, a cell is partly crystallised if its cations' strongest Bragg peak is over half a perfect crystal's. Glassy ones have 0.15 to 0.4 of it, and some lie between.", "The hybrid's gaps of these glasses can miss those of real films by about 2 eV either way. Silica's is 9.9 eV against a measured 8.9 (Afanas'ev and Stesmans, 2000).", "The quick quench leaves defects in some films, such as molecules of water, or silicon with under four anions."], "this_stack": {"electron_barrier_ev": 2.649, "hole_barrier_ev": 0.654, "r2scan_gap_at_one_k_point_ev": 1.3}, "mean_of_all_stacks": {"electron_barrier_ev": 3.209, "hole_barrier_ev": 0.093, "percent_with_a_gap": 75.0}, "partly_crystallised": false, "strongest_bragg_peak_of_the_cations": 0.193, "closest_pair_across_without_hydrogen": {"atoms": "S–O", "angstrom": 2.8}, "hydrogens_on_no_anion": 0, "oxygens_with_two_or_more_hydrogens": 0, "quench_ps": 16.2, "structure_from_learned_potential": {"lattice_angstrom": [[10.97, 0.0, 0.0], [-5.485, 9.5, 0.0], [0.0, 0.0, 25.964]], "sites_fractional": [["W", 0.1699, 0.6825, 0.0602], ["S", 0.838, 0.3481, 0.9988], ["S", 0.8339, 0.3458, 0.1198], ["W", 0.3357, 0.0134, 0.0583], ["S", 0.0016, 0.6816, 0.0011], ["S", 0.0025, 0.6806, 0.1202], ["W", 0.1694, 0.1792, 0.0589], ["S", 0.838, 0.8486, 0.9996], ["S", 0.8352, 0.8467, 0.1201], ["W", 0.3378, 0.5142, 0.0593], ["S", 0.0026, 0.1807, 0.0001], ["S", 0.0043, 0.1808, 0.1201], ["W", 0.5033, 0.8474, 0.0585], ["S", 0.1693, 0.5153, 0.0017], ["S", 0.1708, 0.515, 0.1197], ["W", 0.5038, 0.3465, 0.0579], ["S", 0.168, 0.0132, 0.9988], ["S", 0.1721, 0.0158, 0.1198], ["W", 0.67, 0.6805, 0.0589], ["S", 0.335, 0.3463, 0.9986], ["S", 0.3376, 0.346, 0.1178], ["W", 0.8356, 0.0137, 0.0598], ["S", 0.5031, 0.68, 0.9985], ["S", 0.5032, 0.6809, 0.1188], ["W", 0.67, 0.1801, 0.0583], ["S", 0.3346, 0.8459, 0.9985], ["S", 0.3384, 0.8496, 0.1187], ["W", 0.8354, 0.5126, 0.0597], ["S", 0.5028, 0.1797, 0.9976], ["S", 0.5029, 0.1798, 0.1177], ["W", 0.0036, 0.8488, 0.0603], ["S", 0.6708, 0.5141, 0.9985], ["S", 0.6682, 0.5131, 0.1188], ["W", 0.0014, 0.3466, 0.0604], ["S", 0.671, 0.0137, 0.9984], ["S", 0.6683, 0.0141, 0.1192], ["Mg", 0.5652, 0.7164, 0.3685], ["O", 0.1117, 0.42, 0.7834], ["Mg", 0.2974, 0.8847, 0.2895], ["O", 0.6248, 0.5444, 0.5308], ["Mg", 0.4178, 0.6377, 0.701], ["O", 0.3823, 0.446, 0.7209], ["Mg", 0.9056, 0.3351, 0.7989], ["Ba", 0.6281, 0.3361, 0.5979], ["O", 0.1394, 0.1521, 0.5378], ["O", 0.0895, 0.2209, 0.6822], ["Mg", 0.9077, 0.9345, 0.4001], ["O", 0.3476, 0.1411, 0.6758], ["O", 0.099, 0.6515, 0.8938], ["Mg", 0.2084, 0.8448, 0.8604], ["Ba", 0.2349, 0.9977, 0.5949], ["O", 0.6316, 0.6015, 0.4073], ["O", 0.5691, 0.072, 0.4397], ["O", 0.1309, 0.1541, 0.8996], ["O", 0.5684, 0.9463, 0.8462], ["O", 0.243, 0.033, 0.2772], ["O", 0.66, 0.5885, 0.2912], ["O", 0.3808, 0.3739, 0.6051], ["O", 0.6347, 0.1463, 0.6614], ["O", 0.7734, 0.5679, 0.6494], ["O", 0.4149, 0.7197, 0.4181], ["Mg", 0.2699, 0.7238, 0.5519], ["Mg", 0.9393, 0.9829, 0.5311], ["Mg", 0.7664, 0.0506, 0.831], ["Mg", 0.746, 0.0711, 0.4331], ["Mg", 0.8471, 0.2067, 0.5256], ["O", 0.8988, 0.5092, 0.7912], ["O", 0.3259, 0.0464, 0.855], ["O", 0.9462, 0.8952, 0.5984], ["O", 0.3557, 0.4288, 0.4809], ["O", 0.2113, 0.7472, 0.2334], ["O", 0.3247, 0.4554, 0.221], ["Mg", 0.8363, 0.2144, 0.6583], ["Mg", 0.5384, 0.4488, 0.4608], ["Mg", 0.2886, 0.562, 0.4639], ["Mg", 0.4204, 0.897, 0.3985], ["Mg", 0.8072, 0.0429, 0.3278], ["Ba", 0.1338, 0.2335, 0.4493], ["Mg", 0.6923, 0.459, 0.2506], ["O", 0.6277, 0.2942, 0.8464], ["Mg", 0.099, 0.7467, 0.3989], ["Mg", 0.1155, 0.6124, 0.7621], ["Mg", 0.4373, 0.2064, 0.276], ["O", 0.4242, 0.6453, 0.3168], ["Mg", 0.9506, 0.0512, 0.6396], ["O", 0.7886, 0.3478, 0.5216], ["Mg", 0.3026, 0.2096, 0.8613], ["O", 0.1222, 0.7231, 0.596], ["Ba", 0.9043, 0.6475, 0.5371], ["O", 0.4171, 0.6689, 0.5633], ["O", 0.1452, 0.5499, 0.512], ["O", 0.7864, 0.1984, 0.3523], ["O", 0.5451, 0.8139, 0.7401], ["O", 0.0384, 0.3978, 0.3031], ["O", 0.1446, 0.4622, 0.4098], ["O", 0.8916, 0.5277, 0.26], ["Ba", 0.146, 0.3805, 0.8922], ["O", 0.9438, 0.5963, 0.4385], ["Mg", 0.6006, 0.5271, 0.7015], ["Mg", 0.8865, 0.7979, 0.779], ["O", 0.8701, 0.2382, 0.8675], ["Mg", 0.6339, 0.2624, 0.4721], ["Mg", 0.3455, 0.2955, 0.5356], ["O", 0.4951, 0.0504, 0.7602], ["O", 0.3861, 0.33, 0.3186], ["O", 0.1481, 0.1497, 0.7904], ["Ba", 0.9319, 0.784, 0.273], ["O", 0.8502, 0.9383, 0.815], ["Mg", 0.5851, 0.4413, 0.3506], ["O", 0.1821, 0.7172, 0.3359], ["Mg", 0.4568, 0.5182, 0.2785], ["Mg", 0.0894, 0.6215, 0.6573], ["Mg", 0.2987, 0.286, 0.6729], ["O", 0.582, 0.6738, 0.6576], ["O", 0.777, 0.0079, 0.6761], ["Mg", 0.9213, 0.7648, 0.6596], ["Mg", 0.1038, 0.3956, 0.7086], ["Mg", 0.2642, 0.3586, 0.7819], ["O", 0.4531, 0.2122, 0.5099], ["Mg", 0.5133, 0.0932, 0.836], ["Mg", 0.5239, 0.1896, 0.7089], ["Mg", 0.3982, 0.0168, 0.486], ["Mg", 0.8418, 0.5, 0.7098], ["O", 0.5824, 0.33, 0.4117], ["O", 0.2272, 0.5971, 0.694], ["O", 0.0276, 0.828, 0.832], ["O", 0.6371, 0.3118, 0.3048], ["O", 0.8577, 0.0017, 0.2611], ["O", 0.002, 0.1208, 0.3634], ["Mg", 0.967, 0.0877, 0.7476], ["O", 0.6381, 0.3805, 0.7301], ["O", 0.4448, 0.0145, 0.3372], ["Mg", 0.0331, 0.0106, 0.8494], ["O", 0.2507, 0.7669, 0.8007], ["O", 0.8259, 0.1572, 0.7637], ["Mg", 0.265, 0.6005, 0.3581], ["Mg", 0.9901, 0.4582, 0.462], ["O", 0.3743, 0.4129, 0.8451], ["O", 0.9494, 0.4146, 0.676], ["Ba", 0.6129, 0.7572, 0.4862], ["O", 0.5171, 0.3282, 0.216], ["Mg", 0.8337, 0.6783, 0.4187], ["Ba", 0.1374, 0.2312, 0.263], ["Mg", 0.9403, 0.631, 0.8527], ["O", 0.3925, 0.9258, 0.5488], ["O", 0.7741, 0.0104, 0.5072], ["O", 0.7003, 0.6441, 0.7637], ["Mg", 0.9892, 0.3053, 0.3717], ["O", 0.7448, 0.5812, 0.8683], ["O", 0.7204, 0.9115, 0.3855], ["O", 0.2624, 0.9014, 0.4339], ["Ba", 0.5744, 0.6862, 0.8404], ["Mg", 0.4431, 0.8626, 0.7868], ["Mg", 0.6855, 0.4599, 0.7998], ["O", 0.8957, 0.8509, 0.4697], ["O", 0.0249, 0.7002, 0.7101], ["O", 0.9067, 0.1821, 0.5931], ["Mg", 0.6041, 0.1868, 0.3661], ["Mg", 0.5185, 0.5747, 0.5903], ["Mg", 0.6501, 0.0348, 0.7239], ["O", 0.974, 0.8183, 0.3691], ["O", 0.9125, 0.2536, 0.4515], ["Ba", 0.2548, 0.0814, 0.3706], ["Mg", 0.8353, 0.3519, 0.2996], ["Ba", 0.2138, 0.9655, 0.7497], ["Mg", 0.7118, 0.8205, 0.7071], ["Ba", 0.5985, 0.9305, 0.5979], ["Ba", 0.1563, 0.4028, 0.5861], ["O", 0.9283, 0.901, 0.7125], ["Mg", 0.0871, 0.5828, 0.2747], ["H", 0.2247, 0.7633, 0.197], ["H", 0.4641, 0.3492, 0.1919], ["H", 0.3179, 0.5283, 0.2034], ["H", 0.7964, 0.9777, 0.2319], ["H", 0.0837, 0.6477, 0.9303], ["H", 0.6417, 0.3252, 0.8816], ["H", 0.7115, 0.5442, 0.9022], ["H", 0.8163, 0.2497, 0.8943]]}, "structure_after_r2scan": {"lattice_angstrom": [[10.97, 0.0, 0.0], [-5.485, 9.5, 0.0], [0.0, 0.0, 25.964]], "sites_fractional": [["W", 0.1517, 0.6902, 0.0588], ["S", 0.8202, 0.3569, 0.9977], ["S", 0.8161, 0.3541, 0.119], ["W", 0.3172, 0.0225, 0.0565], ["S", 0.9838, 0.6897, 0.9987], ["S", 0.9848, 0.6902, 0.1192], ["W", 0.1515, 0.1876, 0.0573], ["S", 0.8192, 0.8567, 0.997], ["S", 0.8181, 0.8559, 0.1183], ["W", 0.3196, 0.5217, 0.0587], ["S", 0.9852, 0.1895, 0.9977], ["S", 0.9854, 0.1875, 0.1189], ["W", 0.4857, 0.8557, 0.0569], ["S", 0.1516, 0.5223, 0.0001], ["S", 0.1528, 0.5228, 0.1194], ["W", 0.485, 0.3544, 0.0571], ["S", 0.1502, 0.023, 0.9959], ["S", 0.1531, 0.023, 0.1184], ["W", 0.6519, 0.6895, 0.0575], ["S", 0.3178, 0.3548, 0.9971], ["S", 0.3186, 0.353, 0.1175], ["W", 0.8183, 0.0227, 0.0577], ["S", 0.4844, 0.6875, 0.9969], ["S", 0.486, 0.6901, 0.1182], ["W", 0.6517, 0.1886, 0.0572], ["S", 0.3171, 0.8545, 0.9967], ["S", 0.321, 0.859, 0.1171], ["W", 0.8183, 0.5222, 0.0586], ["S", 0.4854, 0.1887, 0.9959], ["S", 0.484, 0.187, 0.117], ["W", 0.9861, 0.8575, 0.0581], ["S", 0.6527, 0.5223, 0.9975], ["S", 0.6507, 0.5226, 0.1179], ["W", 0.9843, 0.3547, 0.0593], ["S", 0.6526, 0.0225, 0.9965], ["S", 0.6511, 0.0221, 0.1178], ["Mg", 0.572, 0.7158, 0.3682], ["O", 0.1181, 0.4156, 0.7834], ["Mg", 0.302, 0.8856, 0.2901], ["O", 0.631, 0.5435, 0.5302], ["Mg", 0.4253, 0.6353, 0.7021], ["O", 0.3854, 0.4409, 0.7215], ["Mg", 0.9112, 0.3283, 0.7971], ["Ba", 0.6247, 0.3286, 0.5982], ["O", 0.1439, 0.1398, 0.5389], ["O", 0.0984, 0.2173, 0.6833], ["Mg", 0.9155, 0.933, 0.4005], ["O", 0.3494, 0.1346, 0.6765], ["O", 0.1034, 0.6444, 0.8948], ["Mg", 0.2115, 0.8398, 0.8613], ["Ba", 0.2351, 0.9861, 0.596], ["O", 0.6352, 0.5972, 0.407], ["O", 0.5765, 0.0699, 0.4396], ["O", 0.1291, 0.1489, 0.905], ["O", 0.5659, 0.9415, 0.8494], ["O", 0.2512, 0.0368, 0.2762], ["O", 0.6687, 0.5919, 0.2914], ["O", 0.3876, 0.3711, 0.6046], ["O", 0.6384, 0.1429, 0.6622], ["O", 0.777, 0.5641, 0.6509], ["O", 0.4206, 0.7184, 0.4175], ["Mg", 0.2791, 0.7211, 0.5482], ["Mg", 0.9449, 0.9733, 0.5315], ["Mg", 0.7663, 0.0447, 0.8355], ["Mg", 0.7502, 0.0651, 0.4349], ["Mg", 0.8518, 0.2082, 0.5264], ["O", 0.9034, 0.5032, 0.7913], ["O", 0.3273, 0.0416, 0.8598], ["O", 0.9504, 0.8924, 0.6015], ["O", 0.3564, 0.4173, 0.4791], ["O", 0.2182, 0.7475, 0.2334], ["O", 0.339, 0.4661, 0.2185], ["Mg", 0.8403, 0.216, 0.6569], ["Mg", 0.5418, 0.4417, 0.4611], ["Mg", 0.2963, 0.5541, 0.4607], ["Mg", 0.428, 0.8975, 0.3992], ["Mg", 0.8158, 0.0396, 0.3274], ["Ba", 0.1247, 0.2262, 0.4524], ["Mg", 0.6978, 0.4625, 0.25], ["O", 0.6291, 0.29, 0.849], ["Mg", 0.105, 0.749, 0.399], ["Mg", 0.1192, 0.6088, 0.7615], ["Mg", 0.4424, 0.211, 0.2728], ["O", 0.4321, 0.6512, 0.3155], ["Mg", 0.9597, 0.0596, 0.6362], ["O", 0.7886, 0.3452, 0.5239], ["Mg", 0.297, 0.2005, 0.8631], ["O", 0.1306, 0.7117, 0.5935], ["Ba", 0.9052, 0.6356, 0.5387], ["O", 0.4262, 0.6667, 0.5623], ["O", 0.1551, 0.5431, 0.5093], ["O", 0.7931, 0.1963, 0.3471], ["O", 0.5517, 0.8135, 0.7413], ["O", 0.0428, 0.3941, 0.2987], ["O", 0.1507, 0.4586, 0.4065], ["O", 0.8959, 0.5244, 0.2553], ["Ba", 0.148, 0.3835, 0.8896], ["O", 0.9508, 0.5956, 0.4385], ["Mg", 0.6063, 0.524, 0.703], ["Mg", 0.8789, 0.7934, 0.7859], ["O", 0.8731, 0.2405, 0.8683], ["Mg", 0.6446, 0.2625, 0.4704], ["Mg", 0.3471, 0.2875, 0.5354], ["O", 0.4988, 0.0477, 0.7621], ["O", 0.3951, 0.3357, 0.3164], ["O", 0.1449, 0.1425, 0.7953], ["Ba", 0.9434, 0.7884, 0.2748], ["O", 0.8363, 0.917, 0.8291], ["Mg", 0.5922, 0.4421, 0.3502], ["O", 0.1828, 0.7148, 0.3351], ["Mg", 0.4664, 0.5243, 0.2782], ["Mg", 0.0954, 0.6185, 0.6568], ["Mg", 0.3061, 0.283, 0.6721], ["O", 0.5885, 0.672, 0.6585], ["O", 0.7883, 0.0109, 0.6759], ["Mg", 0.9209, 0.7618, 0.6632], ["Mg", 0.1157, 0.395, 0.7083], ["Mg", 0.2691, 0.352, 0.7828], ["O", 0.4633, 0.2149, 0.5084], ["Mg", 0.5133, 0.0894, 0.838], ["Mg", 0.5261, 0.1847, 0.71], ["Mg", 0.4065, 0.0191, 0.4863], ["Mg", 0.846, 0.4964, 0.7105], ["O", 0.587, 0.3248, 0.4094], ["O", 0.2361, 0.5944, 0.6919], ["O", 0.0303, 0.8227, 0.8349], ["O", 0.6413, 0.3085, 0.301], ["O", 0.8684, 0.9989, 0.2607], ["O", 0.011, 0.1201, 0.3627], ["Mg", 0.9754, 0.0888, 0.7457], ["O", 0.642, 0.3754, 0.731], ["O", 0.4492, 0.0115, 0.3376], ["Mg", 0.028, 0.0015, 0.8549], ["O", 0.2529, 0.7618, 0.8014], ["O", 0.8298, 0.1433, 0.7674], ["Mg", 0.2731, 0.605, 0.3573], ["Mg", 0.0024, 0.4605, 0.4588], ["O", 0.3713, 0.4035, 0.8479], ["O", 0.956, 0.4112, 0.6793], ["Ba", 0.6184, 0.7538, 0.4866], ["O", 0.5207, 0.3402, 0.2128], ["Mg", 0.8379, 0.6753, 0.4197], ["Ba", 0.1465, 0.235, 0.2651], ["Mg", 0.9441, 0.6234, 0.8529], ["O", 0.4004, 0.9247, 0.5482], ["O", 0.7855, 0.0109, 0.5082], ["O", 0.6991, 0.6354, 0.767], ["Mg", 0.9938, 0.3045, 0.3688], ["O", 0.7503, 0.5768, 0.8694], ["O", 0.7284, 0.9103, 0.3858], ["O", 0.2696, 0.9046, 0.4335], ["Ba", 0.5778, 0.6852, 0.8427], ["Mg", 0.4465, 0.86, 0.7879], ["Mg", 0.6879, 0.4537, 0.8008], ["O", 0.9004, 0.8457, 0.4699], ["O", 0.033, 0.6984, 0.7093], ["O", 0.9201, 0.1922, 0.593], ["Mg", 0.6125, 0.1842, 0.3634], ["Mg", 0.5269, 0.5726, 0.5905], ["Mg", 0.657, 0.0337, 0.7252], ["O", 0.9779, 0.8154, 0.3691], ["O", 0.9097, 0.2541, 0.4497], ["Ba", 0.2718, 0.0934, 0.3723], ["Mg", 0.839, 0.3446, 0.2937], ["Ba", 0.2102, 0.9591, 0.7508], ["Mg", 0.7175, 0.8217, 0.7069], ["Ba", 0.5995, 0.925, 0.5996], ["Ba", 0.1695, 0.4121, 0.5869], ["O", 0.927, 0.8932, 0.7195], ["Mg", 0.0904, 0.5823, 0.2739], ["H", 0.2256, 0.7676, 0.1973], ["H", 0.466, 0.3773, 0.1973], ["H", 0.3223, 0.543, 0.2121], ["H", 0.8039, 0.971, 0.2322], ["H", 0.0876, 0.6404, 0.9312], ["H", 0.6235, 0.3216, 0.8829], ["H", 0.7144, 0.5378, 0.9028], ["H", 0.8099, 0.2612, 0.8871]]}, "definitions": "The barrier for holes is the channel's valence edge less the insulator's, and that for electrons is the insulator's conduction edge less the channel's. By our own rule, the glass's valence edge passes over one filled level for every 20 anions, which in oxides usually puts it 0.2 to 0.7 eV under the highest, and with nitrogen can put it further. Its conduction edge passes over up to as many empty levels that are spread over fewer than ten atoms.", "run_times": ["r²SCAN and HSE06 on the channel in our DFT code, 2 runs (3 to 12 atoms): 22 to 28 s each on 16 vCPUs (AMD EPYC, Intel Xeon).", "melt, quench and vibrations of the glass with PET-MAD, 6 runs (120 atoms): 1,067 to 2,972 s each on 4 vCPUs (AMD EPYC, Intel Xeon).", "r²SCAN relaxation of the glass in our DFT code, 6 runs (120 atoms): 136 to 436 s each on 16 vCPUs (AMD EPYC, Intel Xeon).", "levels of the glass in our DFT code, once with HSE06 and twice with dielectric-dependent PBE0, 6 runs (120 atoms): 425 to 1,077 s each on 16 vCPUs (AMD EPYC, Intel Xeon).", "melt and quench of the film with PET-MAD, 16 runs (142 atoms): 2,231 to 6,253 s each on 4 vCPUs (AMD EPYC).", "relaxation of the sheet on the film with PET-MAD and D3, 16 runs (178 atoms): 315 to 728 s each on 4 vCPUs (AMD EPYC).", "r²SCAN+rVV10 relaxation of the stack in our DFT code, 16 runs (178 atoms): 97 to 326 s each on 16 vCPUs (AMD EPYC, Intel Xeon)."]}